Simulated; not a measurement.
{"formula": "SrZrF6", "space_group": "Cmme", "property": "band gap", "method": {"name": "HSE06, without phonons or spin–orbit coupling, but for the values that name the coupling", "program": "dft"}, "notes": ["Coordinates of k are in the reciprocal axes of the conventional cell."], "structure": {"cell": {"a": 7.55, "b": 10.946, "c": 5.332}, "sites": [["Sr", "4g", 0, 0.25, 0.4531], ["Zr", "4a", 0.25, 0, 0], ["F", "8m", 0, 0.0764, 0.1543], ["F", "16o", 0.1888, 0.1281, 0.7385]], "relaxed_in": "r²SCAN", "starting_structure": "a calculated one from the Materials Project"}, "values": {"band_gap_eV": 8.72, "gap_type": "direct", "valence_top_at": "zone-boundary point k = (0, 1, 0)", "conduction_bottom_at": "zone-boundary point k = (0, 1, 0)", "least_direct_gap_eV": 8.72, "band_gap_with_spin_orbit_eV": 8.71}, "ground_state": {"method": "r²SCAN", "program": "dft", "energy_above_hull_meV_per_atom": 0, "band_gap_eV": 7.19, "magnetic_order": "none"}, "notes_on_the_results": {"notes": ["The gap with spin–orbit coupling is HSE06's, less the 0.01 eV that the coupling takes from the gap in r²SCAN on this structure."], "on_the_method": {"known_error": "In our tests on 19 halides to which it gave over 6 eV, HSE06 was 2 eV narrower than the measured gap on average."}}, "run_times": {"this_property": ["HSE06 single point with band energies (16 atoms, 36 k-points, bands at 4 k-points): 17 s on 16 vCPUs (AMD EPYC).", "r²SCAN+SOC single point with band energies (16 atoms, 54 k-points, with a search for the band edges over many further k-points): 12 s on 16 vCPUs (AMD EPYC).", "Together these used 7.7 vCPU-minutes.", "Of these, the runs added for a study of the band edges with spin–orbit coupling (methods run: r²SCAN+SOC) used 3.2 vCPU-minutes.", "A calculation may also rest on runs that weren't added for it."]}}